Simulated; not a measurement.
{"formula": "GdCu", "space_group": "Pm-3m", "property": "magnetic ground state among collinear orders", "method": {"name": "r²SCAN", "program": "dft", "known_error": "On compounds whose moments are Gd's in our tests, it told rightly whether a magnet has a net moment or is an antiferromagnet in 74 of 88, and gave a net moment to 14 of the 68 antiferromagnets. Its competing phases and elements may have used one too. Put on one zero, their energies agreed within 0.13 meV per atom in nine of ten, but about one magnetic run in fifty ended in another state."}, "notes": ["The moments are spins alone, and a site's is that within a sphere whose radius is about 0.4 of its atom's shortest bond.", "A real form can lie above another if it is made at high pressure or temperature. DFT can also misrank two forms, as r²SCAN puts rutile above anatase, and hcp Co above bcc.", "r²SCAN can choose the wrong magnetic order in a metal."], "caution": "Some of these results are doubtful; see the notes after them.", "values": {"magnetic_order": "antiferromagnetic", "kind_of_order_is_decided_in_this_method": true, "net_moment_μB_per_formula_unit": 0.0, "site_moments_μB": {"Gd": [7.19, -7.19]}, "list_of_orders": [{"order": "the ground state's order (spins opposed in 2/3 of the Gd–Gd pairs at 3.49 Å)", "energy_meV_per_magnetic_atom": -55}, {"order": "spins opposed in 1/3 of the Gd–Gd pairs at 3.49 Å", "energy_meV_per_magnetic_atom": -8.8}, {"order": "spins opposed in all of the Gd–Gd pairs at 3.49 Å", "energy_meV_per_magnetic_atom": -5.5}, {"order": "parallel spins", "energy_meV_per_magnetic_atom": 0}]}, "structure": {"cell": {"a": 3.49}, "sites": [["Gd", "1a", 0, 0, 0], ["Cu", "1b", 0.5, 0.5, 0.5]], "relaxed_in": "r²SCAN", "starting_structure": "a measured one from the Crystallography Open Database"}, "measured": ["The measured magnetic order is antiferromagnetic, in a C-type pattern, by neutron diffraction, at low temperature (quoted by Kashid et al., arXiv:2005.13901, 2020).", "A real order can be non-collinear, or repeat over a longer distance than any of the few arrangements that are calculated."], "ground_state": {"method": "r²SCAN", "program": "dft", "energy_above_hull_meV_per_atom": 22}, "notes_on_the_results": {"notes": ["By their coarse meshes of k-points, the list's energies can be several meV off.", "The crystal lies 22 meV per atom above another structure of this formula, one from our own calculations in space group Cmcm.", "Spins are opposed in 2/3 of the Gd–Gd pairs at 3.49 Å and in 2/3 at 4.93 Å. The spins form alternating (110) layers, 2.5 Å apart.", "This is the lowest state found from four collinear starts. The list's distances and energies, per Gd, are from rougher runs with fewer k-points, on the structure relaxed from parallel spins. With the two compared states relaxed and with the full k-points, this state lies 52 meV per Gd below parallel spins.", "In its magnetic order, a distortion strains the crystal by up to 0.3%, which is averaged out in the structure that is given."]}}